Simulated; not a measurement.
{"formula": "AlPO4", "space_group": "P6_222", "property": "surface energy and band edges", "of": {"face": "(1 0 -1 0)", "termination": "half a plane of O, with half a plane of O at 0.86 Å, half a plane of Al2P2 at 1.21 Å, half a plane of O at 1.57 Å, half a plane of O at 2.43 Å and 2 O at 2.57 Å beneath it as cut"}, "method": {"name": "r²SCAN on a slab", "program": "dft"}, "notes": ["The cut isn't flat, but goes round some atoms.", "The cut breaks 6.9 Al–O (1.73 Å) bonds per nm², for the two new faces together.", "The slab is bare and stoichiometric. A learned potential (PET-OMat) chose its cut and starting positions, from which r²SCAN relaxed it, with its middle held.", "The remaining notes are on the crystal's structure and ground state.", "A real form can lie above another if it is made at high pressure or temperature. DFT can also misrank two forms, as r²SCAN puts rutile above anatase, and hcp Co above bcc.", "The gap in r²SCAN is typically 20 to 30% too narrow, by our tests."], "caution": "Some of these results are doubtful; see the notes after them.", "values": {"surface_energy_J_per_m2": null, "ionisation_energy_eV": null, "electron_affinity_eV": null}, "structure": {"cell": {"a": 5.122, "c": 11.27}, "sites": [["Al", "3c", 0.5, 0, 0], ["P", "3d", 0.5, 0, 0.5], ["O", "12k", 0.1939, 0.4203, 0.2441]], "relaxed_in": "r²SCAN", "starting_structure": "a measured one from the Crystallography Open Database", "slab": {"atoms": 90, "thickness_A": 22.2, "surface_cell": {"a": 5.12, "b": 11.27, "gamma": 90.0}}}, "ground_state": {"method": "r²SCAN", "program": "dft", "energy_above_hull_meV_per_atom": 14, "magnetic_order": "none"}, "notes_on_the_results": {"notes": ["More than 3.5 Å below the face, neighbouring atoms move 0.5 Å against each other as the slab relaxes, so it may no longer be a piece of this crystal. So its figures are unreliable, and none is given as a value.", "The remaining notes are on the crystal's structure and ground state.", "Its volume ends 5% larger than in the measured structure from which it began, which is beyond the usual error.", "The crystal lies 14 meV per atom above another structure of this formula, a measured one (COD 9010367) in space group P3_121."], "on_the_method": {"known_error": "None applies, since it gives no value."}}, "run_times": {"this_property": ["The learned potential PET-OMat, first guess at the structure, which DFT may not use (18 atoms): 9 s on 4 vCPUs (AMD EPYC).", "The learned potential PET-OMat, screening and relaxations of candidate slabs, 3 runs (at most 128 atoms): from 12 min to 18 min (both of those: 1 face) on 16 vCPUs, summing to 48 min.", "r²SCAN relaxation in a fixed cell, 8 runs (cell with vacuum): from 51 s (54 atoms, 8 k-points, 7 steps) to 4.3 min (180 atoms, 4 k-points, 12 steps) on 16 vCPUs (AMD EPYC), summing to 16 min.", "r²SCAN single point, 12 runs: from 21 s (108 atoms, 2 k-points, cell with vacuum) to 11 min (180 atoms, 30 k-points, cell with vacuum) on 16 vCPUs (AMD EPYC), summing to 21 min.", "r²SCAN single point, 5 runs: from 24 s (36 atoms, 24 k-points) to 98 s (54 atoms, 3 k-points, cell with vacuum) on 4 vCPUs, summing to 4.2 min.", "r²SCAN single point with band energies, 4 runs (cell with vacuum): from 87 s (90 atoms, 8 k-points, bands at 18 k-points) to 3.1 min (180 atoms, 4 k-points, bands at 14 k-points) on 16 vCPUs (AMD EPYC), summing to 9.4 min.", "r²SCAN single point with band energies (18 atoms, 32 k-points, bands at 1 k-point): 10 s on 4 vCPUs (AMD EPYC).", "HSE06 single point with band energies (18 atoms, 32 k-points, bands at 2 k-points): 20 s on 16 vCPUs (Intel Xeon).", "HSE06 single point, 2 runs (cell with vacuum): 6.7 min (54 atoms, 3 k-points) and 22 min (108 atoms, 2 k-points) on 16 vCPUs (AMD EPYC).", "Together these used 33 vCPU-hours.", "These runs were for 4 cuts of its faces together."]}}